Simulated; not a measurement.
{"formula": "K2UPuO6", "space_group": "Fm-3m", "property": "electric field gradients and quadrupole couplings", "method": {"name": "r²SCAN+U (U = 1 eV on uranium and 1 eV on Pu)", "program": "dft", "known_error": "In our tests on 74 crystals, none a known magnet or with a U, 83 quadrupole couplings lay typically 10% from the measured ones, but small ones can be far off, and in four salts with nearly degenerate d orbitals Fe's Mössbauer splittings were mostly 1.6 to 3 times too large."}, "notes": ["The gradients are for atoms at rest. Vzz is the tensor's principal value of largest size. A coupling is the size of eQVzz/h, for the isotope's tabulated quadrupole moment Q (Stone, IAEA, INDC(NDS)-0833, 2021).", "Spin–orbit coupling is left out, which can move the gradients at and beside U and Pu. In our tests it moved some heavy elements' by next to nothing, and Bi's in Bi₂Se₃ by over half.", "The gradients are those of the magnetic state, whose order, uneven filling of the orbitals or slight distortion can give a site a gradient or an asymmetry that the structure's symmetry forbids. Where it makes a site's atoms differ, the largest is given. An NQR line leaves out the hyperfine field of that order, which would split it.", "The remaining notes are on the crystal's structure and ground state.", "In our tests on UO₂, CeO₂ and CeF₃, the gap in r²SCAN+U was about 1 to 3 eV too narrow (against the measured gaps in Chen and Kaltsoyannis, J. Phys. Chem. C 126, 11426, 2022; Lukens et al., Chemical Science, 2023; and Itoh et al., Journal of Luminescence, 2009).", "With spin–orbit coupling a gap in r²SCAN+U is usually too narrow, so it needn't be nearer the real one than the gap without.", "r²SCAN+U can choose the wrong magnetic order, or give one to a crystal that really has none."], "caution": "The crystal's structure or ground state is in some doubt; see the notes after the results.", "values": {"sites": {"K": {"Vzz_1e21_V_per_m2": 0.062, "asymmetry": 0.0, "isotope": "39K", "quadrupole_coupling_size_MHz": 0.091, "highest_NQR_line_MHz": 0.045}, "U": {"Vzz_1e21_V_per_m2": null}, "Pu": {"Vzz_1e21_V_per_m2": null}, "O": {"Vzz_1e21_V_per_m2": 2.19, "asymmetry": 0.17, "Vzz_axis": "along its bonds to Pu and U", "isotope": "17O", "quadrupole_coupling_size_MHz": 1.35, "highest_NQR_line_MHz": 0.403}}}, "structure": {"cell": {"a": 8.618}, "sites": [["K", "8c", 0.25, 0.25, 0.25], ["U", "4a", 0, 0, 0], ["Pu", "4b", 0.5, 0.5, 0.5], ["O", "24e", 0.2419, 0, 0]], "relaxed_in": "r²SCAN+U (U = 1 eV on uranium and 1 eV on Pu)", "starting_structure": "a calculated one from the Alexandria database"}, "ground_state": {"method": "r²SCAN+U", "program": "dft", "energy_above_hull_meV_per_atom": 46, "magnetic_order": "ferromagnetic"}, "notes_on_the_results": {"notes": ["In 10²¹ V/m², Vzz comes out as +6.17 (asymmetry 0.00) at U and −22.4 (asymmetry 0.00) at Pu. That isn't given as a value, since the f shell may be partly filled, and this calculation can't be relied on for which of its orbitals are filled.", "By Löwdin's projections, O's p orbital along the axis of Vzz holds 1.53 electrons, and the two across it 1.66 each on average. These counts move charge from anions to cations, so they compare only between sites with like neighbours, and to about 0.03 electron. In our tests an imbalance of under 0.2 electron followed the gradient poorly.", "The remaining notes are on the crystal's structure and ground state.", "The ground state's moments on plutonium are the spins alone, without the orbital moments that spin–orbit coupling brings. The real moments on plutonium, and their order, may be quite different, or they may vanish.", "An order of the f orbitals strains the crystal by up to 0.6% and shifts atoms by up to 0.02 Å, which is averaged out in the structure that is given.", "The electrons with a U may settle in several states, and this is the lowest that a search found in this cell."]}, "run_times": {"this_property": ["r²SCAN+U single point with electric field gradients (10 atoms, 400 k-points, spin-polarised): 73 s on 4 vCPUs (Intel Xeon).", "r²SCAN+U single point (10 atoms, 400 k-points, spin-polarised): 1.8 min on 4 vCPUs (Intel Xeon).", "Together these used 12 vCPU-minutes."]}}